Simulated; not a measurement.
{"formula": "CoNi2", "space_group": "C2/m", "property": "electric field gradients and quadrupole couplings", "method": {"name": "r²SCAN", "program": "our DFT code", "known_error": "In our tests on 74 crystals, none a known magnet or with a U, 83 quadrupole couplings lay typically 10% from the measured ones, but small ones can be far off, and in four salts with nearly degenerate d orbitals Fe's Mössbauer splittings were mostly 1.6 to 3 times too large."}, "notes": ["The gradients are for atoms at rest. Vzz is the tensor's principal value of largest size. A coupling is the size of eQVzz/h, for the isotope's tabulated quadrupole moment Q (Stone, IAEA, INDC(NDS)-0833, 2021). A site's number counts its element's sites in the structure's order.", "The gradients are those of the magnetic state, whose order, uneven filling of the orbitals or slight distortion can give a site a gradient or an asymmetry that the structure's symmetry forbids. Where it makes a site's atoms differ, the largest is given. An NQR line leaves out the hyperfine field of that order, which would split it.", "The remaining notes are on the crystal's structure and ground state.", "r²SCAN puts the magnetic metals Cr, Fe and Co too low in energy beside many of their compounds, so one that has been made can seem unstable, most of all where that element is among its competing phases.", "r²SCAN can give a metal moments that are too large, or that the real one lacks, and can choose the wrong order."], "caution": "Some of these results are doubtful; see the notes after them.", "values": {"sites": {"Co": {"Vzz_1e21_V_per_m2": 0.71, "asymmetry": 0.28, "Vzz_axis": "along a (towards a neighbouring Ni)", "isotope": "59Co", "quadrupole_coupling_size_MHz": 7.22, "highest_NQR_line_MHz": 1.53}, "Ni1": {"Vzz_1e21_V_per_m2": 0.72, "asymmetry": 0.82, "isotope": "61Ni", "quadrupole_coupling_size_MHz": 2.8, "highest_NQR_line_MHz": 1.55}, "Ni2": {"Vzz_1e21_V_per_m2": 0.91, "asymmetry": 0.87, "isotope": "61Ni", "quadrupole_coupling_size_MHz": 3.56, "highest_NQR_line_MHz": 1.99}}}, "structure": {"cell": {"a": 9.122, "b": 2.455, "c": 5.86, "beta": 104.78}, "sites": [["Co", "4i", 0.0277, 0, 0.3089], ["Ni", "4i", 0.3047, 0, 0.3599], ["Ni", "4i", 0.3634, 0, 0.9743]], "relaxed_in": "r²SCAN", "starting_structure": "a calculated one from the Alexandria database"}, "ground_state": {"method": "r²SCAN", "program": "our DFT code", "energy_above_hull_meV_per_atom": 24, "magnetic_order": "ferromagnetic"}, "notes_on_the_results": {"notes": ["By Löwdin's projections, Co's d orbitals hold 7.73 electrons, and dxy + dx²−y² − (dxz + dyz)/2 − dz² is +0.03, with z along the axis of Vzz. These counts move charge from anions to cations, so they compare only between sites with like neighbours, and to about 0.03 electron. A positive imbalance makes Vzz more positive, but uneven p orbitals, which aren't counted, often outweigh it.", "The gradient at Ni1 and Ni2 is less sure than the known error says. In our repeats of gradients over 0.3 × 10²¹ V/m² that passed our other checks, our DFT code's and VASP's sizes differed by over a quarter at 17 of 48 sites of Ni and 12 of 44 of Ir, against 4% of all others.", "At Ni1 and Ni2, a coarser mesh of k-points may change the gradient by up to a quarter, or by 0.04 × 10²¹ V/m² where it is small.", "Where the asymmetry is near 1, Vzz's sign and axis say little.", "The remaining notes are on the crystal's structure and ground state.", "Another structure of this formula, one from Alexandria in space group Immm, lies 18 meV per atom below the crystal."]}, "run_times": {"this_property": ["Our DFT code, r²SCAN single point with electric field gradients, 2 runs (6 atoms, spin-polarised): 2.1 min (3,240 k-points) and 4.2 min (7,056 k-points) on 16 vCPUs (Intel Xeon).", "Our DFT code, r²SCAN single point (6 atoms, 1,536 k-points, spin-polarised): 87 s on 16 vCPUs (Intel Xeon).", "Together these used 2.1 vCPU-hours."]}}